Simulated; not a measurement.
{"formula": "Cs2AgVS4", "space_group": "Fddd", "property": "a U for most anions' p and metals' d shells, and the gap", "method": {"name": "ACBN0, starting from the crystal as relaxed in r²SCAN+rVV10", "program": "Octopus 16.4; Quantum ESPRESSO 7.5", "run_in": "PBEsol+U by ACBN0", "as_run": ["Octopus calculated a U, less its J, for each shell below, from its own orbitals and occupations by ACBN0, self-consistently in PBEsol, without spin or spin–orbit coupling and with no atom moved."], "by_quantity": ["band gap: PBEsol with ACBN0's U's"], "in_general": "ACBN0 gives most anions' p shells and most metals' filled or filling d shells a U, from their Hartree–Fock energy, self-consistently in PBEsol without spin–orbit coupling. Its orbitals aren't orthogonalised, which can change gaps by 1 eV. A magnet starts from its ground state's order, and its orbitals' states aren't searched. On 67 crystals, four magnetic, our tests missed measured gaps by 0.5 eV on average, and by up to 2.4. Octopus calculates the U's and the bands, and Quantum ESPRESSO checks the gap with the same U's. Our own scripts read the gaps from them."}, "notes": ["Octopus calculated a U, less its J, for each shell below, from its own orbitals and occupations by ACBN0, self-consistently in PBEsol, without spin or spin–orbit coupling and with no atom moved.", "Hubbard U: Ag 4d 5.78, V 3d 0.73 and S 3p 3.04 eV. No other shell gets one. A state counts towards a U by its share on that shell, so the U is smaller, often by half, where the shell's band mixes with another.", "The band edges were sought on the k-mesh, and at the ground state's own edges and nearest valleys."], "structure": {"origin_choice": 2, "cell": {"a": 5.812, "b": 13.916, "c": 23.981}, "sites": [["Cs", "16g", 0.125, 0.125, 0.4448], ["Ag", "8a", 0.125, 0.125, 0.125], ["V", "8b", 0.125, 0.125, 0.625], ["S", "32h", 0.0799, 0.2823, 0.9283]], "relaxed_in": "r²SCAN+rVV10", "starting_structure": "a measured one from the Crystallography Open Database"}, "values": {"band_gap_by_ACBN0_in_eV": 1.58, "mean_U_of_the_most_electronegative_anion's_p_shell_by_ACBN0_in_eV": 3.0}, "notes_on_the_results": {"notes": ["Band gap: those U's give 1.58 eV (Quantum ESPRESSO, which checks it, gives 1.58 eV). It is indirect, and the least direct one is 1.76 eV. In plain PBEsol, on the same structure, the gap is 1.38 eV."]}, "run_times": {"this_calculation": ["Octopus, PBEsol ACBN0 self-consistent DFT+U ground state with a second run without U (16 atoms, 16 k-points, 34×74×44 real-space grid): 46 min on 16 vCPUs (Intel Xeon)."]}}